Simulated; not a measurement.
{"formula": "BaSi2", "space_group": "P4_332", "property": "Seebeck coefficient against doping and temperature", "of": {"carriers": "electrons"}, "method": {"name": "Boltzmann equation at a constant relaxation time, on HSE06's bands with spin–orbit coupling, as our own script fitted them to its levels and r²SCAN's", "program": "The DFT code and BoltzTraP2 26.3.1", "known_error": "In our tests on 16 doped crystals with gaps under 1 eV in r²SCAN, it missed 66 measured coefficients by 20 μV/K in the median, and nine in ten by under 70."}, "notes": ["BoltzTraP2 interpolated the bands from 118 k-points that symmetry leaves distinct, and misses further points near the edges by about 3 meV.", "The undoped values hang on the gap, and the coefficient above all on the assumption that electrons and holes have the same relaxation time. At 300 K they hold only for a perfect crystal, since a real one's defects can outnumber so few carriers.", "Each mass is that of one parabolic band with as many electrons and the same conductivity or Seebeck coefficient. Those are of the electrons alone, and count the undoped crystal's own among them.", "While one sign of carrier conducts, the coefficient depends on how the relaxation time changes with energy, and not on its length. The second set of values has scattering in proportion to the density of states, which in doped crystals missed measurements by more, nearly always falling short, and sometimes had the wrong sign.", "Doping only moves the Fermi level in the static crystal's bands, which is crude at 10²¹ per cm³. Phonon drag and polarons are left out, and whether the crystal can be so doped or so heated isn't calculated.", "The remaining notes are on the crystal's structure and ground state.", "A real form can lie above another if it is made at high pressure or temperature. DFT can also misrank two forms, as r²SCAN puts rutile above anatase, and hcp Co above bcc."], "caution": "Some of these results are doubtful; see the notes after them.", "values": {"net_doping_per_cm3": [1e+18, 1e+19, 1e+20, 1e+21], "seebeck_coefficient_microvolt_per_K": {"300 K": [-590, -398, -208, -63], "600 K": [168, -196, -290, -124], "900 K": [150, 109, -211, -162]}, "seebeck_coefficient_with_scattering_by_density_of_states_microvolt_per_K": {"300 K": [-497, -332, -148, -29], "600 K": [316, 174, -212, -82], "900 K": [233, 232, 50, -121]}, "conductivity_over_relaxation_time_1e18_per_ohm_m_s": {"300 K": [0.04, 0.39, 3.7, 24], "600 K": [0.45, 0.45, 2.8, 22], "900 K": [2.5, 2.4, 2.9, 20]}, "undoped_seebeck_coefficient_microvolt_per_K": {"300 K": 330, "600 K": 208, "900 K": 154}, "undoped_seebeck_coefficient_with_scattering_by_density_of_states_microvolt_per_K": {"300 K": 583, "600 K": 318, "900 K": 233}, "undoped_conductivity_over_relaxation_time_1e18_per_ohm_m_s": {"300 K": 0.0053, "600 K": 0.48, "900 K": 2.6}, "undoped_carriers_of_each_sign_per_cm3": {"300 K": 3.3e+16, "600 K": 3.8e+18, "900 K": 2.5e+19}, "fermi_level_above_the_conduction_band_bottom_eV": {"300 K": [-0.11, -0.05, 0.01, 0.13], "600 K": [-0.22, -0.17, -0.05, 0.11], "900 K": [-0.24, -0.23, -0.13, 0.07]}, "conductivity_mass_in_electron_masses": {"300 K": [0.71, 0.72, 0.75, 1.2], "600 K": [0.97, 0.98, 1.0, 1.3], "900 K": [1.2, 1.2, 1.2, 1.4]}, "seebeck_mass_in_electron_masses": {"300 K": [2.2, 2.2, 2.2, 2.1], "600 K": [2.3, 2.3, 2.3, 2.4], "900 K": [2.3, 2.3, 2.3, 2.3]}, "highest_power_factor_over_relaxation_time_1e10_W_per_m_K2_s": {"300 K": 17, "600 K": 36, "900 K": 53}, "doping_at_that_power_factor_per_cm3": {"300 K": 2e+20, "600 K": 6e+20, "900 K": 1e+21}, "seebeck_coefficient_at_that_power_factor_microvolt_per_K": {"300 K": -162, "600 K": -161, "900 K": -162}, "gap_of_these_bands_eV": 0.36}, "structure": {"cell": {"a": 6.74}, "sites": [["Ba", "4a", 0.125, 0.125, 0.125], ["Si", "8c", 0.4178, 0.4178, 0.4178]], "relaxed_in": "r²SCAN", "starting_structure": "a calculated one from the Materials Project"}, "ground_state": {"method": "r²SCAN", "program": "dft", "energy_above_hull_meV_per_atom": 21, "magnetic_order": "none"}, "notes_on_the_results": {"notes": ["The bands are r²SCAN's, corrected by a fit to HSE06's own levels at 35 k-points. Near the edges the fit misses a point that is left out of it by about 3 meV, on average.", "The bands have a gap of 0.36 eV, against a gap of 0.17 eV in r²SCAN with spin–orbit coupling.", "Within 0.3 eV of their bottom, the conduction bands have minima at a point near k = (0.27, 0, 0) (6 valleys), at a point near k = (0.35, 0.35, 0.33) (8 valleys, 0.27 eV higher) and at M (3 valleys, 0.28 eV higher). Here k is in the reciprocal axes of the conventional cell. Valleys with a barrier of under 15 meV between them count as one.", "The undoped crystal's own electrons and holes change the coefficient by 10 μV/K or more up to 10¹⁹ per cm³ at 600 K and up to 10²⁰ at 900 K, and the second set's often at heavier doping and lower temperature too. Those values, of which some even have their sign reversed, hang on the gap, and on giving electrons and holes the same relaxation time.", "The highest power factor is sought among the dopings of 10¹⁷ to 10²¹ per cm³ that give the coefficient the carriers' own sign, and leave the Fermi level within 0.5 eV of the gap. At 900 K it is still rising at one of those limits.", "The remaining notes are on the crystal's structure and ground state.", "The crystal lies 21 meV per atom above another structure of this formula, one from the Materials Project in space group Pnma.", "In r²SCAN, a gap as narrow as this crystal's is often half the real one, or less."]}, "run_times": {"this_property": ["r²SCAN+SOC single point with band energies, 5 runs (12 atoms, 54 k-points): from 6 s (bands at 4 k-points) to 36 s (bands at 75 k-points) on 16 vCPUs, summing to 94 s.", "Gaussian-process model of a hybrid's correction to the bands, 3 runs: 1 to 2 s each on 4 vCPUs (AMD EPYC), summing to 5 s.", "HSE06+SOC single point with band energies, 2 runs (12 atoms, 3×3×3 k-mesh, light settings): 4.6 min (bands at 13 k-points) and 7.2 min (bands at 18 k-points) on 16 vCPUs (Intel Xeon).", "BoltzTraP2, band interpolation and Boltzmann transport (12 atoms, 18 bands, 118 irreducible k-points): 6 s on 4 vCPUs (AMD EPYC).", "BoltzTraP2, band interpolation and search for valleys (12 atoms, 18 bands, 118 irreducible k-points): 4 s on 4 vCPUs (AMD EPYC).", "Together these used 3.6 vCPU-hours."]}}